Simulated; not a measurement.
{"formula": "TaNb2B6", "space_group": "P6/mmm", "property": "surface energy and work function", "of": {"face": "(1 0 -1 0)", "terminations": ["B (out of 3 B), with B (out of 3 B) at 0.89 Å and TaNb2 at 1.79 Å beneath it as cut", "2 B (out of 3 B), with 2 B (out of 3 B) at 0.89 Å and TaNb2 at 1.79 Å beneath it as cut"]}, "method": {"name": "r²SCAN on a slab", "program": "dft", "known_error": "In our r²SCAN tests, work functions were 0.2 eV too low on average and up to 0.7 (37 faces of 16 crystals), and five elements' mean surface energies within 21% of measurement; compounds' are untested."}, "notes": ["The surface stress is rough: in our test on one face of a metal, it went from 0.8 to 1.9 N/m with the mesh and the thickness.", "The cut isn't flat, but goes round some atoms.", "The slab's two sides differ, so its energy and stress are their means, and any pair of numbers is in the order of the terminations.", "The slab is bare and stoichiometric. A learned potential (PET-OMat) chose its cut and starting positions, from which r²SCAN relaxed it, with its middle held. A reconstruction may have been missed, and no other thickness was tried.", "The values leave out spin–orbit coupling."], "structure": {"cell": {"a": 3.097, "c": 9.962}, "sites": [["Ta", "1a", 0, 0, 0], ["Nb", "2e", 0, 0, 0.332], ["B", "2d", "1/3", "2/3", 0.5], ["B", "4h", "1/3", "2/3", 0.1649]], "relaxed_in": "r²SCAN", "starting_structure": "a calculated one, made by putting other elements into a structure from the Materials Project or the Crystallography Open Database and relaxing it with the learned potential PET-OMat", "slab": {"atoms": 36, "thickness_A": 10.7, "surface_cell": {"a": 3.1, "b": 9.96, "gamma": 90.0}}}, "values": {"mean_surface_energy_J_per_m2": 3.13, "work_function_eV": [4.48, 4.88], "mean_tensile_surface_stress_averaged_over_directions_N_per_m": 2.2, "outer_atoms_move_out_from_slab_middle_A": [{"B": -0.27}, {"B": -0.24}]}, "ground_state": {"method": "r²SCAN", "program": "dft", "energy_above_hull_meV_per_atom": 24, "magnetic_order": "none"}, "notes_on_the_results": {"notes": ["The cut breaks 38.9 Nb–B (2.44 to 2.45 Å), 19.4 Ta–B (2.43 Å), 13.0 Nb–Nb (3.10 Å), 9.7 B–B (1.79 Å) and 6.5 Ta–Ta (3.10 Å) bonds per nm², for the two new faces together.", "Another cut of this face gives 2.72 J/m²."]}, "run_times": {"this_property": ["The learned potential PET-OMat, first guess at the structure, which DFT may not use (9 atoms): 9 s on 4 vCPUs (AMD EPYC).", "The learned potential PET-OMat, screening and relaxations of candidate slabs, 3 runs (at most 112 atoms): from 32 s (1 face) to 2.2 min (13 faces) on 16 vCPUs (AMD EPYC), summing to 3.8 min.", "r²SCAN relaxation in a fixed cell (45 atoms, 36 k-points, cell with vacuum, 5 steps): 4 s on one H100 GPU.", "r²SCAN relaxation in a fixed cell, 3 runs (cell with vacuum): from 11 s (18 atoms, 144 k-points, 5 steps) to 52 s (72 atoms, 24 k-points, 7 steps) on 16 vCPUs, summing to 1.7 min.", "r²SCAN single point, 5 runs: from 34 s (9 atoms, 2,880 k-points) to 82 s (36 atoms, 108 k-points, cell with vacuum) on 16 vCPUs (Intel Xeon), summing to 5.0 min.", "r²SCAN single point, 3 runs: from 18 s (9 atoms, 2,268 k-points) to 73 s (9 atoms, 2,700 k-points) on 4 vCPUs (Intel Xeon), summing to 2.2 min.", "Together these used 2.9 vCPU-hours and 4 s of an H100.", "These runs were for 4 cuts of its faces together."]}}